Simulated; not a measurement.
{"formula": "YSc3Ni8", "space_group": "P3m1", "property": "relaxed structure and formation energy", "method": {"name": "r²SCAN", "program": "dft", "known_error": "On alloys and other crystals with few anions or none in our tests, it missed measured formation enthalpies by 0.05 eV per atom and volumes by 1.5% on average. Its competing phases and elements may have used any of our builds. Put on one zero, their energies agreed within 0.13 meV per atom in nine of ten, but about one magnetic run in fifty ended in another state."}, "notes": ["A learned potential took the relaxation's first steps, and DFT finished it. No distortion of lower symmetry was looked for, except any that an order of spins or orbitals brings, so the crystal may be unstable against one.", "The hull is built from a list of measured and predicted phases of these elements, in the same method. Most of those were relaxed by a learned potential and then loosely by DFT, which in a few left the potential's cell as it was.", "In our tests the cohesive energies of 22 transition metals missed by 0.4 eV per atom on average, and a compound carries its elements' errors in proportion.", "The states at the Fermi level are averaged over about 0.1 eV.", "A label such as Sc1 counts that element's sites, in the structure's order.", "The formation energy is relative to hcp Y (ferromagnetic in r²SCAN, unlike the real metal; the moments lower that metal by about 40 meV per Y atom), hcp Sc (ferromagnetic in r²SCAN, unlike the real metal; the moments lower that metal by about 40 meV per Sc atom) and ferromagnetic fcc Ni.", "Our list of phases has no other structure of this formula, so none was compared."], "values": {"formation_energy_eV_per_atom": -0.431, "energy_above_hull_meV_per_atom": 27, "cohesive_energy_eV_per_atom": 4.88, "band_gap_eV": 0.0, "states_at_fermi_level_per_eV_per_atom": 0.69, "unenhanced_sommerfeld_coefficient_mJ_per_K2_per_mol_of_atoms": 1.62, "density_g_per_cm3": 6.92, "volume_Å3_per_atom": 13.87, "magnetic_order": "none", "dimensions_of_bonding": 3, "is_polar": true, "nearest_neighbours_Å": {"Ni–Ni": 2.41, "Sc–Ni": 2.78, "Y–Ni": 2.88}, "neighbours": {"Y": "12 Ni (9 at 2.88 and 3 at 2.93 Å) and 4 Sc (1 at 3.03 and 3 at 3.05 Å)", "Sc1": "12 Ni (3 at 2.78, 3 at 2.86 and 6 at 2.89 Å), 3 Sc at 2.97 Å and 1 Y at 3.03 Å", "Sc2": "12 Ni (3 at 2.81 and 9 at 2.87 Å) and 4 Sc (1 at 2.92 and 3 at 2.97 Å)", "Sc3": "12 Ni (6 at 2.84, 3 at 2.89 and 3 at 2.99 Å), 1 Sc at 2.92 Å and 3 Y at 3.05 Å", "Ni1": "6 Ni (3 at 2.41 and 3 at 2.43 Å) and 6 Sc (3 at 2.86 and 3 at 2.87 Å) [icosahedron]", "Ni2": "6 Ni (3 at 2.47 and 3 at 2.49 Å), 3 Y at 2.88 Å and 3 Sc at 2.89 Å [icosahedron]", "Ni3": "6 Ni at 2.41 to 2.49 Å, 4 Sc (1 at 2.81, 2 at 2.89 and 1 at 2.99 Å) and 2 Y at 2.88 Å [icosahedron]", "Ni4": "6 Ni at 2.43 to 2.47 Å, 5 Sc (1 at 2.78, 2 at 2.84 and 2 at 2.87 Å) and 1 Y at 2.93 Å [icosahedron]"}, "lowest_mixture_of_other_formulas": [{"formula": "ScNi2", "space_group": "Fd-3m", "share_of_atoms": 0.75, "formation_energy_eV_per_atom": -0.488, "structure_is_from": "the Materials Project"}, {"formula": "Y15Ni32", "space_group": "F-43m", "share_of_atoms": 0.23, "formation_energy_eV_per_atom": -0.371, "structure_is_from": "the Materials Project"}, {"formula": "YNi", "space_group": "Pnma", "share_of_atoms": 0.02, "formation_energy_eV_per_atom": -0.374, "structure_is_from": "the Materials Project"}], "energy_above_that_mixture_meV_per_atom": 27}, "structure": {"cell": {"a": 4.906, "c": 7.984}, "sites": [["Y", "1a", 0, 0, 0], ["Sc", "1a", 0, 0, 0.38], ["Sc", "1b", "1/3", "2/3", 0.4933], ["Sc", "1b", "1/3", "2/3", 0.859], ["Ni", "1c", "2/3", "1/3", 0.4323], ["Ni", "1c", "2/3", "1/3", 0.933], ["Ni", "3d", 0.499, 0.501, 0.1888], ["Ni", "3d", 0.8328, 0.1672, 0.6794]], "relaxed_in": "r²SCAN", "before_relaxation": {"source": "a calculated one from the Alexandria database", "space_group": "P3m1", "cell": {"a": 4.95, "c": 8.064}, "sites": [["Y", "1a", 0, 0, 0], ["Sc", "1a", 0, 0, 0.3792], ["Sc", "1b", "1/3", "2/3", 0.4928], ["Sc", "1b", "1/3", "2/3", 0.8589], ["Ni", "1c", "2/3", "1/3", 0.4326], ["Ni", "1c", "2/3", "1/3", 0.9326], ["Ni", "3d", 0.4985, 0.5015, 0.1885], ["Ni", "3d", 0.8335, 0.1665, 0.6794]]}}, "notes_on_the_results": {"notes": ["The relaxed crystal is itself among the listed phases, one from Alexandria.", "No lower state came from starting with parallel or opposed spins."]}, "run_times": {"relaxation_and_ground_state": ["The learned potential PET-OMat, first guess at the structure, which DFT may not use (12 atoms): 9 s on 4 vCPUs (AMD EPYC).", "r²SCAN single point, 8 runs (12 atoms): from 13 s (243 k-points, light settings) to 42 s (243 k-points, spin-polarised, light settings) on 4 vCPUs (AMD EPYC), summing to 4.0 min.", "r²SCAN single point, 4 runs (24 atoms, 144 k-points, spin-polarised, light settings): 27 to 63 s each on 16 vCPUs (AMD EPYC), summing to 2.9 min.", "r²SCAN relaxation (12 atoms, 288 k-points, 5 steps): 15 s on 16 vCPUs (AMD EPYC).", "r²SCAN single point with band energies (12 atoms, 320 k-points, bands at 190 k-points): 23 s on 16 vCPUs (AMD EPYC).", "Together these used 73 vCPU-minutes."]}}